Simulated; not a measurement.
{"formula": "Fe3AlSi2", "space_group": "P4/mmm", "property": "electron–phonon coupling and superconductivity", "method": {"name": "Harmonic phonons and their coupling to the electrons by linear response in r²SCAN, without spin–orbit coupling, and then the isotropic Eliashberg equations, with an assumed μ* of 0.13, the conventional value (arXiv:cond-mat/9604124), which we take at the phonons' root mean square energy", "program": "dft", "known_error": "In our tests on 39 superconductors it gave 0.3 to 5.5 times the measured transition temperature, and typically 1.3 times, on 20 its λ was typically 1.5 times the value inferred from experiment, and a few metals that hardly superconduct, or don't, got transitions of up to 12 K."}, "notes": ["The mesh of phonons stands for a supercell 12 Å wide. The electrons' smearing of 0.4 eV, with which the phonons were calculated, can hide a weak charge-density wave. For the sums over the Fermi surface, the phonons and their coupling were interpolated onto a much denser mesh.", "A transition temperature of zero means that none was found down to 0.1 K.", "The remaining notes are on the crystal's structure and ground state.", "r²SCAN puts the magnetic metals Cr, Fe and Co too low in energy beside many of their compounds, so one that has been made can seem unstable, most of all where that element is among its competing phases."], "caution": "Some of these results are doubtful; see the notes after them.", "structure": {"cell": {"a": 2.758, "c": 8.311}, "sites": [["Fe", "1a", 0, 0, 0], ["Fe", "2g", 0, 0, 0.32], ["Al", "1d", 0.5, 0.5, 0.5], ["Si", "2h", 0.5, 0.5, 0.1671]], "relaxed_in": "r²SCAN", "starting_structure": "a calculated one from the Open Quantum Materials Database"}, "values": {"electron_phonon_coupling_lambda": 0.2, "lambda_by_the_element_that_moves": {"Fe": 0.12, "Al": 0.02, "Si": 0.06}, "three_lowest_branches_share_of_lambda_percent": 26, "most_strongly_coupled_share_of_the_zone_that_gives_half_of_lambda_percent": 30, "superconducting_temperature_K": 0.0, "superconducting_temperature_at_other_mu_star_K": {"0.10": 0, "0.16": 0}, "superconducting_temperature_anisotropic_K": 0.0, "sommerfeld_coefficient_with_phonon_enhancement_mJ_per_K2_per_mol_of_formula_units": 9.7, "states_of_both_spins_at_fermi_level_per_eV_per_atom": 0.57, "plasma_energy_eV": 4.9, "root_mean_square_fermi_speed_1e6_m_per_s": 0.41, "coupling_weighted_logarithmic_mean_phonon_energy_meV": 32, "coupling_weighted_root_mean_square_phonon_energy_meV": 35, "lambda_times_mean_square_phonon_energy_meV2": 250, "phonon_energy_below_which_half_of_lambda_lies_meV": 32, "highest_phonon_energy_meV": 55}, "ground_state": {"method": "r²SCAN", "program": "dft", "energy_above_hull_meV_per_atom": 18, "magnetic_order": "none"}, "notes_on_the_results": {"notes": ["With an eighth of the points on the mesh for the Fermi surface, λ comes out within 1%. The full mesh's density of states is within 3% of the converged one. The phonons' own mesh wasn't refined. At q = (0, 0, 0.5), q = (0.5, 0, 0), q = (0.5, 0, 0.5) and q = (0.5, 0.5, 0) in the reciprocal axes of the cell that is given, where a distortion would double the primitive cell, the phonons are merely interpolated, so an instability there could be missed."]}, "run_times": {"this_property": ["r²SCAN single point, 2 runs (6 atoms): 5 s (128 k-points) and 9 s (1,296 k-points) on 4 vCPUs (AMD EPYC).", "r²SCAN relaxation (6 atoms, 588 k-points, 4 steps): 12 s on 4 vCPUs (AMD EPYC).", "r²SCAN DFPT electron–phonon coupling with its ground state, Boltzmann resistivity and Eliashberg equations (6 atoms, 486 k-points, 18-point q-mesh, 18,000-point fine k- and q-mesh): 63 min on 32 vCPUs (AMD EPYC).", "Together these used 33 vCPU-hours."]}}